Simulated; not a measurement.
{"formula": "Er3CuGeS7", "space_group": "P6_3", "property": "electric field gradients and quadrupole couplings", "method": {"name": "r²SCAN", "program": "our DFT code", "known_error": "In our tests on 74 crystals, 83 quadrupole couplings of various elements lay typically 10% from the measured ones, and within 25% four times in five, though small ones can be far off."}, "notes": ["The gradients are for atoms at rest. Vzz is the tensor's principal value of largest size. A coupling is the size of eQVzz/h, for the isotope's tabulated quadrupole moment Q (Stone, IAEA, INDC(NDS)-0833, 2021). A site's number counts its element's sites in the structure's order.", "Any hyperfine field from the 4f moments of Er is left out.", "The remaining notes are on the crystal's structure and ground state.", "Er is calculated as trivalent, with its 4f electrons held in the core, so their moment and levels are left out. Its PAW file is pslibrary's, regenerated with an added f projector that was set by agreement with VASP.", "r²SCAN puts Cu's and Ag's filled d levels too high, so such a compound's gap is typically 0.6 to 1.1 eV too narrow, and can close."], "values": {"sites": {"Er": {"Vzz_1e21_V_per_m2": null}, "Cu": {"Vzz_1e21_V_per_m2": 9.6, "asymmetry": 0.0, "Vzz_axis": "along c", "isotope": "63Cu", "quadrupole_coupling_size_MHz": 51.1, "highest_NQR_line_MHz": 25.5}, "Ge": {"Vzz_1e21_V_per_m2": -1.52, "asymmetry": 0.0, "isotope": "73Ge", "quadrupole_coupling_size_MHz": 7.2, "highest_NQR_line_MHz": 1.2}, "S1": {"Vzz_1e21_V_per_m2": 14.1, "asymmetry": 0.0, "isotope": "33S", "quadrupole_coupling_size_MHz": 23.7, "highest_NQR_line_MHz": 11.8}, "S2": {"Vzz_1e21_V_per_m2": 13.1, "asymmetry": 0.09, "isotope": "33S", "quadrupole_coupling_size_MHz": 21.9, "highest_NQR_line_MHz": 11.0}, "S3": {"Vzz_1e21_V_per_m2": 2.74, "asymmetry": 0.64, "isotope": "33S", "quadrupole_coupling_size_MHz": 4.6, "highest_NQR_line_MHz": 2.46}}}, "structure": {"cell": {"a": 9.706, "c": 5.886}, "sites": [["Er", "6c", 0.1407, 0.3593, 0], ["Cu", "2a", 0, 0, 0.086], ["Ge", "2b", "1/3", "2/3", 0.4199], ["S", "2b", "1/3", "2/3", 0.7938], ["S", "6c", 0.0961, 0.5735, 0.2586], ["S", "6c", 0.1068, 0.2609, 0.5589]], "relaxed_in": "r²SCAN", "starting_structure": "a calculated one from the Materials Project"}, "ground_state": {"method": "r²SCAN", "program": "our DFT code", "energy_above_hull_meV_per_atom": 0, "magnetic_order_without_4f_moments": "none"}, "notes_on_the_results": {"notes": ["In 10²¹ V/m², Vzz comes out as −11.7 (asymmetry 0.47) at Er. That isn't given as a value, since the 4f electrons are frozen as a round shell, which leaves out their own gradient.", "By Löwdin's projections, Cu's d orbitals hold 9.75 electrons, and dxy + dx²−y² − (dxz + dyz)/2 − dz² is −0.10, with z along the axis of Vzz. These counts move charge from anions to cations, so they compare only between sites with like neighbours, and to about 0.03 electron. A positive imbalance makes Vzz more positive, but uneven p orbitals, which aren't counted, often outweigh it."]}, "run_times": {"this_property": ["Our DFT code, r²SCAN single point with electric field gradients (24 atoms, 112 k-points): 17 s on 16 vCPUs (AMD EPYC).", "Our DFT code, r²SCAN single point (24 atoms, 112 k-points): 23 s on 16 vCPUs (AMD EPYC).", "Together these used 11 vCPU-minutes."]}}